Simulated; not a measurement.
{"formula": "SrNiSn2Ge", "space_group": "I4mm", "property": "relaxed structure and formation energy", "method": {"name": "r²SCAN", "program": "dft", "known_error": "On alloys and other crystals with few anions or none in our tests, it missed measured formation enthalpies by 0.05 eV per atom and volumes by 1.5% on average. Its competing phases and elements may have used any of our builds. Put on one zero, their energies agreed within 0.13 meV per atom in nine of ten, but about one magnetic run in fifty ended in another state."}, "notes": ["A learned potential took the relaxation's first steps, and DFT finished it. No distortion of lower symmetry was looked for, except any that an order of spins or orbitals brings, so the crystal may be unstable against one.", "The values with spin–orbit coupling rest on a further run, with no atom moved. All the others leave it out.", "The hull is built from a list of measured and predicted phases of these elements, in the same method. Most of those were relaxed by a learned potential and then loosely by DFT, which in a few left the potential's cell as it was.", "In our tests the cohesive energies of 22 transition metals missed by 0.4 eV per atom on average, and a compound carries its elements' errors in proportion.", "The states at the Fermi level are averaged over about 0.1 eV.", "Our list of phases has no other structure of this formula, so none was compared.", "r²SCAN puts grey tin, the reference for Sn, about 0.1 eV per atom too far below white tin, the metal (against the real difference in Mehl et al., arXiv:2010.07168). So a metal's formation energy can be about 0.1 eV too high for each Sn atom, as our fit to measured intermetallics also finds, with a wide scatter. That changes its energy above the hull only where elemental Sn is a competing phase."], "structure": {"cell": {"a": 4.613, "c": 10.608}, "sites": [["Sr", "2a", 0, 0, 0], ["Ni", "2a", 0, 0, 0.3525], ["Sn", "4b", 0, 0.5, 0.2458], ["Ge", "2a", 0, 0, 0.5702]], "relaxed_in": "r²SCAN", "before_relaxation": {"source": "a calculated one from the Open Quantum Materials Database", "space_group": "I4mm", "cell": {"a": 4.658, "c": 10.679}, "sites": [["Sr", "2a", 0, 0, 0], ["Ni", "2a", 0, 0, 0.3564], ["Sn", "4b", 0, 0.5, 0.2484], ["Ge", "2a", 0, 0, 0.5745]]}}, "values": {"formation_energy_eV_per_atom": -0.447, "energy_above_hull_meV_per_atom": 21, "cohesive_energy_eV_per_atom": 3.82, "band_gap_eV": 0.0, "states_at_fermi_level_per_eV_per_atom": 0.31, "unenhanced_sommerfeld_coefficient_mJ_per_K2_per_mol_of_atoms": 0.72, "density_g_per_cm3": 6.71, "volume_Å3_per_atom": 22.58, "magnetic_order": "none", "formation_energy_with_spin_orbit_eV_per_atom": -0.446, "band_gap_with_spin_orbit_eV": 0.0, "states_at_fermi_level_with_spin_orbit_per_eV_per_atom": 0.3, "dimensions_of_bonding": 3, "is_polar": true, "nearest_neighbours_Å": {"Ni–Ge": 2.31, "Ni–Sn": 2.57, "Sr–Ge": 3.35}, "neighbours": {"Sr": "4 Ge at 3.35 Å, 8 Sn (4 at 3.48 and 4 at 3.55 Å) and 4 Ni at 3.62 Å", "Ni": "1 Ge at 2.31 Å, 4 Sn at 2.57 Å and 4 Sr at 3.62 Å", "Sn": "2 Ni at 2.57 Å (128° apart), 2 Ge at 2.96 Å, 4 Sn at 3.26 Å and 4 Sr (2 at 3.48 and 2 at 3.55 Å) [distorted cuboctahedron]", "Ge": "1 Ni at 2.31 Å, 4 Sn at 2.96 Å and 4 Sr at 3.35 Å"}, "lowest_mixture_of_other_formulas": [{"formula": "SrSn2", "space_group": "P6_3mc", "share_of_atoms": 0.6, "formation_energy_eV_per_atom": -0.604, "structure_is_by_analogy": true}, {"formula": "NiGe", "space_group": "Pnma", "share_of_atoms": 0.4, "formation_energy_eV_per_atom": -0.263, "structure_is_from": "the Materials Project"}], "energy_above_that_mixture_meV_per_atom": 21}, "notes_on_the_results": {"notes": ["The formation energy is relative to fcc Sr (ferromagnetic in r²SCAN, unlike the real metal; the moments lower that metal by about 8 meV per Sr atom), ferromagnetic fcc Ni, grey Sn and diamond Ge.", "No lower state came from starting with parallel or opposed spins."]}, "run_times": {"relaxation_and_ground_state": ["The learned potential PET-OMat, first guess at the structure, which DFT may not use (5 atoms): 13 s on 4 vCPUs (AMD EPYC).", "r²SCAN single point, 8 runs: from 5 s (5 atoms, 75 k-points, spin-polarised) to 20 s (5 atoms, 288 k-points, light settings) on 4 vCPUs (Intel Xeon), summing to 97 s.", "r²SCAN single point (10 atoms, 144 k-points, spin-polarised, light settings): 22 s on 16 vCPUs (Intel Xeon).", "r²SCAN relaxation (5 atoms, 400 k-points, 5 steps): 13 s on 4 vCPUs (Intel Xeon).", "r²SCAN single point with band energies (5 atoms, 400 k-points, bands at 199 k-points): 66 s on 4 vCPUs (Intel Xeon).", "r²SCAN single point with density of states (5 atoms, 243 k-points, 1,944-point k-mesh for the density of states): 17 s on 4 vCPUs (Intel Xeon).", "r²SCAN+SOC single point with density of states (5 atoms, 243 k-points, 1,944-point k-mesh for the density of states): 32 s on 16 vCPUs (Intel Xeon).", "Together these used 28 vCPU-minutes."]}}